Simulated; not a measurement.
{"formula": "La2Mn2O3Se2", "space_group": "I4/mmm", "property": "lattice thermal conductivity", "of": {"temperature_K": 300}, "method": {"name": "the phonons' Boltzmann equation with three-phonon, four-phonon and isotope scattering but none by spins, and wave-like tunnelling between branches, on forces from r²SCAN", "program": "The DFT code, phono3py 4.13 and FourPhonon 1.3, with our own scripts for the force constants", "known_error": "In our test of r²SCAN near 300 K on 7 crystals with such strongly damped phonons, it was typically a factor of 1.4 from the measured value, and mostly too low. None of those was a metal or a magnet, or held hydrogen."}, "notes": ["The crystal is taken as perfectly ordered, and any mixing of its elements on one kind of site, as in a solid solution, would usually lower the conductivity, and greatly if their masses differ widely.", "The conductivity is a mean over directions, for the perfect lattice as it is at 0 K, whether or not that survives to this temperature.", "The force constants were fitted to the forces in 86 randomly displaced supercells, with Born charges found by perturbation theory with PBEsol+U, on the crystal as relaxed in that, with a U of 3.9 eV on Mn.", "The forces are those of the antiferromagnetic state that was calculated, at 0 K. Heat that the spins carry is left out, and so is their scattering of phonons. That scattering would lower the lattice's part, above all where the spins are disordered. In our test at 300 K, MnF₂, MnO and MnTe, and NiO and Fe₂O₃ with a U, came out at 0.7 to 1.4 times their measured conductivities, but Cr₂O₃ at 3.4 times.", "The strongest bonds set the cubic forces' share, which says little of a loosely held atom.", "The carriers' medians are weighted by the heat that each mode carries, and that of the free path needn't be the product of the other two. These medians follow whichever modes still carry the heat, so more scattering can raise them.", "The carriers' speed along a direction is only its part that way, and the figures that name no direction are of the mean.", "Branches are counted from the lowest at each wavevector.", "The phonons' mesh has 1,014 wavevectors, and a listed mode's share of the heat is that of all its equivalent wavevectors together. The modes nearest Γ also stand for the longer waves that the mesh misses, so their shares, and those of the lowest frequencies, depend on the mesh. The four-phonon rates are sampled at random, so the lifetime and share of a mode that is scattered mostly that way can be far off.", "Tunnelling between branches is in the conductivity, and is left out of the shares of the heat and of the medians.", "The grains' walls are taken to scatter every phonon. The values by axis within one grain have the bulk crystal's tunnelling.", "An element's sites are numbered in the order in which the structure lists them.", "The heat capacity and the diffusivity too are the vibrations' alone.", "Wavevectors q are in the reciprocal axes of the conventional cell.", "The remaining notes are on the crystal's structure and ground state.", "r²SCAN can choose the wrong magnetic order, or give one to a crystal that really has none."], "caution": "Some of these results are doubtful; see the notes after them.", "values": {"conductivity_W_per_m_K": 2.6, "conductivity_by_axis_W_per_m_K": {"a": 3.4, "b": 3.4, "c": 0.81}, "isotopically_pure_conductivity_W_per_m_K": 2.6, "conductivity_in_100_nm_grains_W_per_m_K": 2.2, "conductivity_by_axis_within_one_100_nm_grain_W_per_m_K": {"a": 2.9, "b": 2.9, "c": 0.67}, "frequency_below_which_heat_is_carried_in_100_nm_grains_cm-1": {"50%": 102, "90%": 361}, "percent_of_heat_by_the_lowest_three_branches_in_100_nm_grains": 32, "lattice_thermal_diffusivity_mm2_per_s": 1.2, "isochoric_heat_capacity_MJ_per_m3_K": 2.07, "heat_carriers": {"median_free_path_nm": 4.1, "median_speed_km_per_s": 2.6, "median_lifetime_ps": 2.2, "percent_of_heat_capacity_that_carries_half_the_heat": 5.4}, "heat_carriers_along_the_best_direction": {"median_speed_km_per_s": 2.2, "median_lifetime_ps": 2.0, "percent_of_heat_capacity_that_carries_half_the_heat": 3.3}, "heat_carriers_along_the_worst_direction": {"median_speed_km_per_s": 1.4, "median_lifetime_ps": 6.8, "percent_of_heat_capacity_that_carries_half_the_heat": 0.24}, "frequency_below_which_heat_is_carried_cm-1": {"50%": 89, "90%": 357}, "percent_of_heat_by_frequency_cm-1": {"0 to 50": 32, "50 to 100": 24, "100 to 150": 9, "150 to 200": 5, "200 to 250": 4, "250 to 300": 2, "300 to 350": 12, "350 to 400": 8, "over 400": 4}, "percent_of_heat_by_branch": {"1": 10, "2": 19, "3": 12, "4": 3, "5": 6, "6": 5, "7 to 27": 45}, "modes_that_carry_the_most_heat": [{"branch": 2, "at": "q = (1/13, 0, 0)", "equivalent_wavevectors": 4, "frequency_cm-1": 20, "speed_km_per_s": 3.2, "lifetime_ps": 95, "percent_of_heat": 7.9}, {"branch": 3, "at": "q = (1/13, 0, 0)", "equivalent_wavevectors": 4, "frequency_cm-1": 33, "speed_km_per_s": 5.0, "lifetime_ps": 15, "percent_of_heat": 3.2}, {"branch": 2, "at": "q = (1/13, 0, 1/3)", "equivalent_wavevectors": 8, "frequency_cm-1": 25, "speed_km_per_s": 2.9, "lifetime_ps": 19, "percent_of_heat": 2.2}, {"branch": 3, "at": "q = (1/13, 0, 1/3)", "equivalent_wavevectors": 8, "frequency_cm-1": 39, "speed_km_per_s": 4.4, "lifetime_ps": 5.8, "percent_of_heat": 1.6}, {"branch": 2, "at": "q = (2/13, 0, 0)", "equivalent_wavevectors": 4, "frequency_cm-1": 39, "speed_km_per_s": 3.0, "lifetime_ps": 24, "percent_of_heat": 1.2}, {"branch": 1, "at": "q = (1/13, 0, 1/3)", "equivalent_wavevectors": 8, "frequency_cm-1": 20, "speed_km_per_s": 2.3, "lifetime_ps": 16, "percent_of_heat": 1.2}, {"branch": 3, "at": "q = (1/13, 1/13, 0)", "equivalent_wavevectors": 4, "frequency_cm-1": 47, "speed_km_per_s": 4.8, "lifetime_ps": 6.0, "percent_of_heat": 1.0}, {"branch": 1, "at": "q = (1/13, 0, 0)", "equivalent_wavevectors": 4, "frequency_cm-1": 16, "speed_km_per_s": 2.5, "lifetime_ps": 18, "percent_of_heat": 0.9}], "heat_capacity_weighted_anharmonic_linewidth_percent_of_frequency": 5.4, "cubic_forces_at_classical_thermal_displacements_percent_of_harmonic": 16, "four_phonon_percent_of_heat_carrying_phonons_scattering": 18, "tunnelling_percent_of_conductivity": 9}, "structure": {"cell": {"a": 4.11, "c": 19.154}, "sites": [["La", "4e", 0, 0, 0.1867], ["Mn", "4c", 0, 0.5, 0], ["O", "2a", 0, 0, 0], ["O", "4d", 0, 0.5, 0.25], ["Se", "4e", 0, 0, 0.401]], "relaxed_in": "r²SCAN", "starting_structure": "a calculated one from the Materials Project"}, "ground_state": {"method": "r²SCAN", "program": "dft", "energy_above_hull_meV_per_atom": 0, "magnetic_order": "antiferromagnetic"}, "notes_on_the_results": {"notes": ["The conductivity would be 30% higher without four-phonon scattering, and 2% lower in the relaxation-time approximation.", "Our own correction for the longest sound waves, which phono3py's mesh samples poorly, gives 8% of the conductivity.", "Tunnelling isn't calculated again for the mean values without four-phonon scattering, with one isotope of each element and in grains, but is held at 0.23 W/(m K).", "By the fitted force constants, the lowest optical mode at Γ is 60 cm⁻¹, moving the atoms mostly along c, with 43% of its kinetic energy on La, 21% on Se, 21% on O (20% on O1) and 14% on Mn; and the lowest mode of the waves that double the cell, at the zone-boundary point q = (0, 0, 1), is 36 cm⁻¹, moving the atoms mostly perpendicular to c, with 82% of its kinetic energy on La. Under 40 cm⁻¹ the fit can be off by tens of cm⁻¹, and can hide a weak instability.", "At 300 K its phonons are strongly damped. Heat then also shifts their frequencies, which is left out, and can change the value by a third or more.", "A separate calculation of its harmonic spectrum, by frozen waves, found no imaginary mode at its own wavevectors.", "The remaining notes are on the crystal's structure and ground state.", "Without a U, the gap in r²SCAN of a compound with moments on an open d shell can be several times too narrow."]}, "run_times": {"this_property": ["Drawing of randomly displaced supercells: 2 s on 4 vCPUs (AMD EPYC).", "r²SCAN single point, 90 runs (spin-polarised): from 12 s (27 atoms, 12 k-points) to 63 s (45 atoms, 3×3×3 k-mesh) on 16 vCPUs (AMD EPYC), summing to 34 min.", "PBEsol+U single point, 2 runs (9 atoms, spin-polarised): 10 s (64 k-points) and 34 s (243 k-points) on 4 vCPUs (AMD EPYC).", "PBEsol+U relaxation (9 atoms, 64 k-points, spin-polarised, 6 steps): 35 s on 4 vCPUs (AMD EPYC).", "PBEsol+U single point with band energies (9 atoms, 243 k-points, bands at 94 k-points, spin-polarised): 11 s on 16 vCPUs (AMD EPYC).", "PBEsol+U single point with band energies, 2 runs (9 atoms, 243 k-points, spin-polarised): 24 s (bands at 30 k-points) and 26 s (bands at 48 k-points) on 4 vCPUs (AMD EPYC).", "PBEsol+U DFPT permittivity and Born charges with their ground state (9 atoms, 100 k-points, 240-point k-mesh for the field's response in a reduced basis, 400-point k-mesh for the sum of the electric susceptibility, spin-polarised): 4.0 min on 16 vCPUs (AMD EPYC).", "phono3py and FourPhonon, phonon Boltzmann transport with three-phonon scattering and randomly sampled four-phonon processes, after a fit of force constants to given forces (9 atoms, 1,014 three-phonon q-points): 3.6 min on 16 vCPUs (AMD EPYC).", "Together these used 11 vCPU-hours."]}}